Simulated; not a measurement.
{"formula": "Li17Ag3Sn6", "space_group": "P31m", "property": "plasma frequency and Fermi velocity", "method": {"name": "r²SCAN", "program": "The DFT code and BoltzTraP2 26.3.1", "known_error": "In our tests on 28 metals, its plasma frequencies missed the measured ones by 13% in the median and were mostly too high, most of all in the magnets Fe and FeSn, at 1.7 and 2.6 times the measured."}, "notes": ["BoltzTraP2 interpolated the bands from 1112 irreducible k-points. The sums over the Fermi surface are at 300 K, without spin–orbit coupling. The plasma frequency is Drude's, unscreened. All electrons are taken to have one mean free path λ, which isn't calculated. Correlations that make electrons heavier are left out."], "structure": {"cell": {"a": 8.021, "c": 8.552}, "sites": [["Li", "1a", 0, 0, 0], ["Li", "2b", "1/3", "2/3", 0.235], ["Li", "2b", "1/3", "2/3", 0.5643], ["Li", "3c", 0.2971, 0, 0.5545], ["Li", "3c", 0.3098, 0, 0.2325], ["Li", "3c", 0.6487, 0, 0.0581], ["Li", "3c", 0.6621, 0, 0.7356], ["Ag", "1a", 0, 0, 0.3765], ["Ag", "2b", "1/3", "2/3", 0.8994], ["Sn", "3c", 0.3219, 0, 0.8925], ["Sn", "3c", 0.6481, 0, 0.3948]], "relaxed_in": "r²SCAN", "starting_structure": "a measured one from the Crystallography Open Database"}, "values": {"plasma_frequency_eV": 4.18, "rms_fermi_velocity_1e5_m_per_s": 6.79, "resistivity_times_mean_free_path_1e-16_ohm_m2": 20.9, "lowest_plasma_frequency_eV": 2.41, "highest_plasma_frequency_eV": 4.83, "resistivity_times_mean_free_path_along_best_axis_1e-16_ohm_m2": 16.5, "resistivity_times_mean_free_path_along_worst_axis_1e-16_ohm_m2": 44.3}, "ground_state": {"method": "r²SCAN", "program": "dft", "energy_above_hull_meV_per_atom": 13, "magnetic_order": "none"}, "notes_on_the_results": {"notes": ["The plasma frequency is 4.83 eV in the ab plane and 2.41 along c, with a root mean square of 4.18. On their own k-mesh, these sums have 0.27 states per eV and atom at the Fermi level.", "The resistivity times λ is 16.5 × 10⁻¹⁶ Ω m² in the ab plane and 44.3 along c, with a harmonic mean of 20.9."]}, "run_times": {"this_property": ["r²SCAN single point with band energies, 9 runs (26 atoms, 5×5×5 k-mesh): from 23 s (bands at 33 k-points) to 3.8 min (bands at 1,112 k-points) on 16 vCPUs (AMD EPYC), summing to 12 min.", "BoltzTraP2, band interpolation and Boltzmann transport, 5 runs (26 atoms): from 5 s (7 bands, 33 irreducible k-points) to 10 s (6 bands, 1,112 irreducible k-points) on 4 vCPUs (AMD EPYC), summing to 32 s.", "Together these used 3.3 vCPU-hours."]}}